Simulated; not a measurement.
{"formula": "Sc2WNi9", "space_group": "P4/mmm", "property": "relaxed structure and formation energy", "method": {"name": "r²SCAN", "program": "dft", "known_error": "On alloys and other crystals with few anions or none in our tests, it missed measured formation enthalpies by 0.05 eV per atom and volumes by 1.5% on average. Its competing phases and elements may have used any of our builds. Put on one zero, their energies agreed within 0.13 meV per atom in nine of ten, but about one magnetic run in fifty ended in another state."}, "notes": ["A learned potential took the relaxation's first steps, and DFT finished it. No distortion of lower symmetry was looked for, except any that an order of spins or orbitals brings, so the crystal may be unstable against one.", "The values with spin–orbit coupling rest on a further run, with no atom moved. All the others leave it out.", "The hull is built from a list of measured and predicted phases of these elements, in the same method. Most of those were relaxed by a learned potential and then loosely by DFT, which in a few left the potential's cell as it was.", "In our tests the cohesive energies of 22 transition metals missed by 0.4 eV per atom on average, and a compound carries its elements' errors in proportion.", "The states at the Fermi level are averaged over about 0.1 eV.", "A label such as Ni1 counts that element's sites, in the structure's order.", "Our list of phases has no other structure of this formula, so none was compared."], "structure": {"cell": {"a": 3.641, "c": 10.955}, "sites": [["Sc", "2g", 0, 0, 0.3364], ["W", "1a", 0, 0, 0], ["Ni", "1c", 0.5, 0.5, 0], ["Ni", "2e", 0, 0.5, 0.5], ["Ni", "2h", 0.5, 0.5, 0.3274], ["Ni", "4i", 0, 0.5, 0.1567]], "relaxed_in": "r²SCAN", "before_relaxation": {"source": "a calculated one from the Alexandria database", "space_group": "P4/mmm", "cell": {"a": 3.682, "c": 11.066}, "sites": [["Sc", "2g", 0, 0, 0.3362], ["W", "1a", 0, 0, 0], ["Ni", "1c", 0.5, 0.5, 0], ["Ni", "2e", 0, 0.5, 0.5], ["Ni", "2h", 0.5, 0.5, 0.3278], ["Ni", "4i", 0, 0.5, 0.157]]}}, "values": {"formation_energy_eV_per_atom": -0.268, "energy_above_hull_meV_per_atom": 21, "cohesive_energy_eV_per_atom": 5.09, "band_gap_eV": 0.0, "states_at_fermi_level_per_eV_per_atom": 0.33, "unenhanced_sommerfeld_coefficient_mJ_per_K2_per_mol_of_atoms": 0.77, "density_g_per_cm3": 9.17, "volume_Å3_per_atom": 12.1, "magnetic_order": "none", "formation_energy_with_spin_orbit_eV_per_atom": -0.267, "band_gap_with_spin_orbit_eV": 0.0, "states_at_fermi_level_with_spin_orbit_per_eV_per_atom": 0.34, "dimensions_of_bonding": 3, "is_polar": false, "nearest_neighbours_Å": {"Ni–Ni": 2.5, "W–Ni": 2.5, "Sc–Ni": 2.55}, "neighbours": {"Sc": "12 Ni (4 at 2.55, 4 at 2.58 and 4 at 2.68 Å) [cuboctahedron]", "W": "12 Ni (8 at 2.50 and 4 at 2.57 Å) [cuboctahedron]", "Ni1": "8 Ni at 2.50 Å and 4 W at 2.57 Å [cuboctahedron]", "Ni2": "4 Sc at 2.55 Å and 8 Ni (4 at 2.57 and 4 at 2.63 Å) [cuboctahedron]", "Ni3": "4 Sc at 2.58 Å and 8 Ni (4 at 2.61 and 4 at 2.63 Å) [cuboctahedron]", "Ni4": "2 W at 2.50 Å, 8 Ni (2 at 2.50, 4 at 2.57 and 2 at 2.61 Å) and 2 Sc at 2.68 Å [cuboctahedron]"}, "shortest_distances_of_other_pairs_Å": {"Sc–Sc": 3.58, "W–W": 3.64, "Sc–W": 3.69}, "lowest_mixture_of_other_formulas": [{"formula": "ScNi3", "space_group": "R-3m", "share_of_atoms": 0.667, "formation_energy_eV_per_atom": -0.401, "structure_is_by_analogy": true}, {"formula": "WNi3", "space_group": "Pmmn", "share_of_atoms": 0.333, "formation_energy_eV_per_atom": -0.068, "structure_is_by_analogy": true}], "energy_above_that_mixture_meV_per_atom": 21}, "notes_on_the_results": {"notes": ["The formation energy is relative to hcp Sc (ferromagnetic in r²SCAN, unlike the real metal; the moments lower that metal by about 40 meV per Sc atom), bcc W and ferromagnetic fcc Ni.", "No lower state came from starting with parallel or opposed spins."]}, "run_times": {"relaxation_and_ground_state": ["The learned potential PET-OMat, first guess at the structure, which DFT may not use (12 atoms): 8 s on 4 vCPUs (AMD EPYC).", "r²SCAN single point, 6 runs (12 atoms): from 10 s (256 k-points, light settings) to 25 s (256 k-points, spin-polarised, light settings) on 4 vCPUs (AMD EPYC), summing to 1.9 min.", "r²SCAN single point, 4 runs (24 atoms, 128 k-points, spin-polarised, light settings): 14 to 21 s each on 16 vCPUs (AMD EPYC), summing to 75 s.", "r²SCAN relaxation (12 atoms, 256 k-points, 6 steps): 11 s on 16 vCPUs (AMD EPYC).", "r²SCAN single point with band energies (12 atoms, 324 k-points, bands at 156 k-points): 11 s on 16 vCPUs (AMD EPYC).", "r²SCAN single point with density of states (12 atoms, 128 k-points, 1,024-point k-mesh for the density of states): 20 s on 4 vCPUs (AMD EPYC).", "r²SCAN+SOC single point with density of states (12 atoms, 128 k-points, 1,024-point k-mesh for the density of states): 27 s on 16 vCPUs (AMD EPYC).", "Together these used 42 vCPU-minutes."]}}